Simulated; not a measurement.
{"formula": "Ba2ZrS4", "space_group": "I4/mmm", "property": "barrier to an ion's migration", "of": {"ion": "Ba", "charge": 2, "mechanism": "vacancy", "path": "the easiest that leads in all three directions"}, "method": {"name": "r²SCAN+rVV10 in a supercell, on paths from nudged elastic bands in the learned potential PET-MAD", "program": "The DFT code, with UPET 0.3.1 and ASE 3.30 for the paths", "known_error": "For doubly charged ions in crystals without moments we have compared only four barriers with measurements, which plain r²SCAN missed by 0.1 to 0.3 eV, three of them too low; the highest of those barriers is about 2.7 eV."}, "notes": ["The barrier is the least energy, above the lowest form of one isolated vacancy, at which the hops that were found join into one network in three directions. The energy to make the vacancy, its binding to other defects, and zero-point motion are left out.", "The supercell has 63 atoms and repeats every 13.1 Å, with the crystal's lattice held. The vacancy is made by removing Ba²⁺, against a uniform background charge, so no polaron goes with it.", "The potential's own figures, the neighbours at the saddle and the size corrections come from structures that the learned potential PET-MAD relaxed and DFT didn't. The potential was trained on r²SCAN, and has no notion of charge.", "Each energy has its own size correction, for the strain between the defect and its periodic copies, which the potential finds in a cell of 252 atoms. By a sum over point charges, the charge's interaction with its copies makes the barrier too high by about 0.6 eV divided by the static permittivity, which wasn't calculated.", "The search follows a limited number of forms and hops, and can miss a lower path.", "Fixed settings of the search for hops, unless a run says otherwise: BFGS relaxes the defect's forms to 0.015 eV/Å or for 150 steps, whichever comes first. Each hop is first relaxed halfway along, in up to 5 of the roomiest ways past the atoms in between. Only hops that may bear on a barrier, and a few more, get a band, by one of those ways. Another way gets one only if its middle lies below that band's top, so a lower way can be missed. A band starts with 5 to 9 images between its ends, and has springs of 1 eV/Å² and the improved tangent. FIRE moves it to 0.3 eV/Å or for 25 steps, and then, with its top image climbing and looser limits for the others, to 0.04 eV/Å or for 80 steps. A band that passes a resting place is split there. A top image that hasn't settled is then moved on its own, by BFGS. A hop is given up if its ends relax to other places, if over 0.12 eV/Å is left on its top image, or if an atom jumps over 2.2 Å between images. In a larger cell BFGS relaxes each form and saddle to 0.01 eV/Å or for 110 steps, with a saddle kept from moving along its unstable mode, or along its band if none is found. It counts as lost there if its fastest atom's distance to one of its 4 nearest neighbours changes by over 0.3 Å. Any band still running 120 minutes into the search is stopped, and so is any relaxation at 180 minutes.", "Fixed settings of the denser bands in PET-MAD: up to 12 hops that still have no saddle, and may decide the easiest path or the barrier that was asked for, get such bands from two starts, and keep the lower. Those have 7 to 35 images between their ends, whatever number the run has set, and springs of 5 eV/Å². FIRE moves them whole for up to 250 steps, and only then do their top images climb, by BFGS. They are given up 220 minutes into the search, and in this potential the search's other two limits on time are 180 minutes longer than usual.", "Fixed settings of DFT's correction of a hop: it takes up to 10 quasi-Newton steps, which start from the potential's force constants and move no atom over 0.2 Å. They end once the next is predicted to change the energy by under 0.02 eV, or 0.06 after the last that is allowed, and that change is added. A saddle whose first forces reach 0.15 eV/Å (rms) is also tested by a step off it, if any step is left."], "caution": "Some of these results are doubtful; see the notes after them.", "structure": {"cell": {"a": 4.959, "c": 15.761}, "sites": [["Ba", "4e", 0, 0, 0.3582], ["Zr", "2a", 0, 0, 0], ["S", "4c", 0, 0.5, 0], ["S", "4e", 0, 0, 0.1636]], "relaxed_in": "r²SCAN+rVV10", "starting_structure": "a calculated one from the Materials Project"}, "values": {"barrier_in_all_three_directions_eV": 3.43, "hops_calculated_in_DFT": [{"between": "two Ba sites", "length_Å": 4.47, "direction": "along c", "saddle_above_the_lowest_form_eV": 3.43}], "neighbours_of_the_moving_ion": {"at_the_limiting_saddle": "4 S at 2.87 Å and 4 Zr at 3.62 Å", "nearest_other_atom_there": "S at 4.49 Å", "nearest_S_there_had_they_not_moved": "2.48 Å", "nearest_S_when_it_is_on_its_lattice_site": "9 at 3.07 to 3.52 Å"}, "size_correction_in_the_barrier_eV": -0.18, "by_the_learned_potential_alone": {"barrier_in_all_three_directions_eV": 3.42, "energies_along_the_limiting_hop_without_size_correction_eV": [0.01, 0.34, 1.38, 2.77, 3.6, 2.79, 1.39, 0.37, 0.0], "limiting_hop_bows_by_Å": 0.0}}, "ground_state": {"method": "r²SCAN+rVV10", "program": "dft", "energy_above_hull_meV_per_atom": 0, "magnetic_order": "none"}, "notes_on_the_results": {"notes": ["For the vacancy and the saddle, DFT's energy is that of a structure which the potential relaxed and DFT didn't, since DFT's forces on it were already small. The path also needs 1 other kind of hop, with a lower saddle, which this calculation left to the potential.", "On the potential's vacancy and saddle, r²SCAN+rVV10 found forces of 0.06 eV/Å (rms), for which the change from relaxing, under 0.02 eV, was only estimated.", "Of 5 candidate hops, the potential has a finished band for 4. The search dropped 1 of the 5 beforehand, for lying over about 5 eV halfway or for sliding to another resting place. With no correction for the cell's size, it has the limiting hop's top at 3.60 eV. The lowest hops that this calculation left to the potential are one of 4.89 Å, with its top at 1.06 eV; one of 4.96 Å along a, at 1.13 eV; one of 6.68 Å in the ac plane, at 5.97 eV by a path that bows 2.8 Å.", "The easiest path, which crosses the crystal in the ab plane, takes 0.93 eV, by a calculation that rests partly on structures which only the potential relaxed.", "The potential's own barrier is rough, as any over 3 eV is, since a potential learns few cells that are so squeezed.", "In the supercell the potential has 1.06 eV for the saddle that limits its own easiest path, and on the same structures, with no atom moved, a second potential, PET-OMat, has 0.96 eV.", "The remaining notes are on the crystal's structure and ground state.", "At its size, the gap in r²SCAN+rVV10 is typically 20 to 40% too narrow, by our tests, and can be under half the real one."]}, "run_times": {"this_property": ["The learned potential PET-MAD, relaxations and nudged elastic bands for a vacancy's hops, then single points of the smaller cell in PET-OMat (62 atoms, at least 4 paths, minima and saddles relaxed again with 251 atoms): 4.2 min on 16 vCPUs (AMD EPYC).", "The learned potential PET-MAD, finite-difference Hessian to precondition DFT's steps, 2 runs (62 atoms): 62 to 65 s each on 4 vCPUs (AMD EPYC).", "r²SCAN+rVV10 single point (62 atoms, 4 k-points, charged cell): 48 s on 4 vCPUs (AMD EPYC).", "r²SCAN+rVV10 single point (62 atoms, 4 k-points, charged cell): 18 s on 16 vCPUs (AMD EPYC).", "Together these used 84 vCPU-minutes."]}}